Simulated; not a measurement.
{"film": "IrAl", "face": "IrAl(110)", "precursor": "Ir(CH2CHCH2)(CO)3", "co_reactants": ["Al(CH3)3"], "about": "A calculated cycle of thermal atomic layer deposition (ALD), in growth on one face of the film itself, so it says nothing of nucleation on another material. Its values are calculated, and use a measurement only where they say so. The precursor and the process may never have been tried, and volatility wasn't calculated. * marks an adsorbed species, (g) a gas and (s) a solid. Formulas show which atoms are joined, and no multiple bonds.", "caveat": "In rev-vdW-DF2's tests of this slab with Cl, CO and an adatom, a finer k-mesh than the energies' moved an energy of adsorption by up to 0.04 eV (2.2%), a wider cell (where the site was the same) by 0.02 eV (1.0%), and more held layers by 0.08 eV (4.1%), where the percentages are of those energies' mean size.", "series": ["Thermal ALD on IrAl(110) with Al(CH3)3, in which the metal's precursor changes", "Thermal ALD on IrAl(110) from Ir(CH2CHCH2)(CO)3, in which the co-reactant changes", "Thermal ALD from Ir(CH2CHCH2)(CO)3 and Al(CH3)3, in which the film or its face changes"], "conditions": "Ir(CH2CHCH2)(CO)3 at 10 Pa for 2 s, then Al(CH3)3 at 100 Pa for 10 s, each followed by 5 s in vacuum. Single Al(CH3)3 units are in equilibrium with larger molecules, which are taken to land as such units with no barrier.", "method": {"slab": "The slab was cut from the crystal at rev-vdW-DF2's lattice (a = 3.006 Å), and is 6.5 Å thick, with its lowest 50% of atoms held and Al and Ir outermost. In rev-vdW-DF2 it had the lowest surface energy, by only 1 to 3%, of 8 endings of 5 low-index faces that aren't polar, each in its smallest cell, at chemical potentials midway between those of the film's equilibria with its two neighbouring solids.", "dft": "Plane-wave PAW DFT in our DFT code. Each adsorbed fragment and each step was calculated alone on a slab about 11 to 14 Å wide. Learned potentials proposed poses and paths, and rev-vdW-DF2 gave the structures and the adsorbates' harmonic vibrations. r²SCAN+rVV10, optB88-vdW and RPBE are single points on those. optB88-vdW is close kin to rev-vdW-DF2, so their agreement shows little. RPBE has no dispersion, and can leave a molecule unbound on those structures, which acts as a false barrier to its landing, so its kinetics means little for bulky precursors.", "network": "The steps were listed by rule: the loss of each ligand, the scissions of small fragments, chosen transfers of H and of ligands, and the ways to volatile products. A step outside that list may be faster. A metal complex or silane that any of our cycles doses is taken only in the pose in which it lands, even where a step makes it on the face. Some have a form that is lower by 0.2 to about 2 eV, so such a step can be far too slow. A larger ligand breaks down only by the one or two routes that a rough search with the learned potential PET-MAD found easiest, and takes H in one order. That choice matters: for one Ru precursor, adding other cycles' carbon fragments cut the growth 7 to 600 times, and the precursor's own deposition thousands of times. The co-reactant by itself runs on all this cycle's steps, which depend on the precursor's ligands, so its own deposit, and whether growth counts as self-limited, can differ greatly between cycles on one face.", "rates": "Harmonic transition-state theory, on the adsorbates' own modes less a saddle's lowest, with those under 50 cm⁻¹ raised to that, and ideal gases with their full entropy. There's no tunnelling, and equivalent paths count once. Diffusion and a molecule's landing in its adsorbed state are assumed to have no barrier. An atom joins or leaves a solid, with no barrier, as a bare adatom. On a flat face a lone one usually lies well above the solid, so the last ligand may leave more easily at a real step or island. A metal atom can also do so with one of the face's O, as at a kink, and in a further run with one halogen. Either can give etching, which may or may not be real. Where DFT's layers of a compound film's own elements, or of Al or Zn, gather into islands, atoms also pass straight between those and the solids, which can speed etching as well as growth, though a step's values are a lone adatom's. Other atoms first have to leave theirs.", "simulation": "Our own mean-field rate equations, with 15 sites a nm² and nothing fitted to measurements, ran from the clean face for up to 100 cycles. Residues can go on building up for thousands, so even a growth that isn't marked as still changing may later fall, or stop. By-products never return, one with a metal, Si or B but no C or H leaves no faster than its vapour pressure in that functional allows (where it isn't also a reactant, and the calculated solids and 100 Pa of O2 can make it up; RPBE's is often many powers of ten above the others', and can give false etching), and the face keeps its structure. In a cycle, residues stay on top and block the face, and a solid that their chemical potentials favour is only noted. The precursor was also run by itself, on the steps that all its cycles on this face share, and once more with its metal's carbides, nitrides, oxides and phosphides free to grow and one atomic layer of the film within reach. Any carbon of its own can also become graphite, with no barrier, in a third such run, and in no other. In those three its own O, and its N except on a nitride, are crowded as its other fragments are. No other solid has a surface of its own, so the model can miss the growth of an oxide that ends a real window. The cycles ended sooner only where they repeated exactly, or were very slow to integrate. Any others are marked as still changing if their deposit varied by over 5% plus 0.005 atoms a nm² in the last 30, unless they swing. A swing's mean can depend on the time steps. The metal and each calculated compound of the film's two elements can grow, with no barrier to nucleation or to mixing, though a bare metal atom reaches a compound only through its pure solid, and one atomic layer of the earlier film can react in each cycle, or in the whole of a reactant's run by itself. Many windows rest on that depth. Bare foreign adatoms that are under 1e-20 a site name no solid, unless the face also holds islands of them, or bare carbon chains.", "crowding": "A fragment's binding weakens as in DFT's layers of it, or of one with the same two or more atoms other than H, and steeply beyond the densest, which a small cell can make too sharp for a large ligand. Any other, and NH3, is raised by the layer's spreading pressure times its van der Waals footprint, and if it's volatile by at most its binding. Any attraction in DFT's layers is left out, unless single atoms gather into islands. A gas with a calculated vapour pressure counts as volatile above 1e-4 Pa, a sharp switch that can itself start or stop the growth. Only this cycle's own layers lend their curves, so another cycle on this face may crowd the same fragment differently. A molecule that may lie on top of the layer takes almost no room, so one that evaporates slowly can pile up past a layer. A metal complex's saddle is raised as its reactants are, and any other by the mean of its two sides. There are no hydrogen bonds between unlike species, so NH3 and H2O are hindered too much. In 5678 of our rev-vdW-DF2 calculations of a fragment or a saddle in a layer of another, made after this rule was chosen, the mean rise was 0.52 eV, and 0.80 eV by this rule, whose mean error was 0.50 eV (77% of the rises' mean size). 40% of those layers were of O, CO, Cl or F, and 75% on pure metals. A full layer can jam, since a step's products need their whole size in it, which can give a false lack of growth. Growth can be very sensitive to those sizes: making one residue 7% smaller cut one cycle's a hundredfold, and giving fragments that differ only in H their own sizes, in place of one, moved some onsets by over 200 K, in several functionals alike. The model also assumes that H crowds only H, that bare metal atoms crowd only each other, that a co-reactant's own O, N, halogen, Si, B, Al or Zn species crowd only each other (but for O beside a halide or oxide precursor), and that all the rest crowd each other. In DFT's layers those groups do crowd each other. The assumption stands in for a real layer's defects and for reactions on top of it, so the groups' amounts can add up to more than a real face holds. One further run has a single group. Where a layer was calculated in two cells, and its lone fragment binds more strongly in the wider one than in the narrower, that gain is left out, as is any smaller repulsion."}, "checks_against_measurements": ["This model missed our pass mark against published processes (70% of each outcome right, and temperatures within 50 K, better than guessing their median and 75% in order). So did an earlier version, whose cases guided its changes. It ran at its own doses, on flat faces, and is fitted to no case, but wasn't built blind to any. Growth counted, self-limited or not, at any temperature that the paper tried, unless one foreign solid stayed favoured. The figures are rev-vdW-DF2's. Its new cases are too few for a pass. Of 6 processes that grew the metal, it grew it in 3, but all of those are just old cases with one more dose. In 6 that grew an oxide or a nitride, it grew no metal, but nothing else either. For 7 precursors, its temperatures of decomposition were a mean 219 K from the published ones (42% of the absolute temperature; +162 K with its sign), or 120 K (23%; +40 K) if their carbon can become graphite, against 85 K for guessing their median. Many of the published ones are only upper bounds, and one is disputed. On the old cases, which are no test of the changes, it grew the metal in 19 of the 24 that did (RPBE in 4, and rev-vdW-DF2 in 2 if every adsorbate crowds every other), and wrongly in 3 of the 11 that didn't. It was off by 78 K (16%; +58 K) in 18 lowest reported temperatures of growth, against 47 K for guessing, and by 267 K (50%; +255 K) in 8 of decomposition, or 126 K (24%; +37 K) with graphite, against 86 K. Temperatures outside 50 to 650 °C count as those ends, and without graphite 9 of the 15 precursors didn't decompose below 650 °C. Most of the processes that grew the metal burn the ligands of Ru, Rh or Ir, and none confirms the model's growth from a chloride, or of a silicide or an aluminide.", "Against the tabulated enthalpies of 26 whole reactions of 12 precursors (halides, carbonyls and RuO₄), for each molecule of precursor, the mean absolute error was 1.57 eV (47% of the mean size) in rev-vdW-DF2, 1.59 (47%) in r²SCAN+rVV10, 1.94 (57%) in optB88-vdW and 1.76 (52%) in RPBE. Every one was too far uphill in every method, so the methods' spread doesn't show this error. VASP repeated three of them in all but RPBE, and was a further 0.05 to 0.36 eV uphill (2% to 13% of the error). In rev-vdW-DF2, 93 differences between them of over 0.3 eV (5.1 on average) were 15% off, and 95% had the right sign. So rev-vdW-DF2 missed our pass mark (0.5 eV and 15%). For 3 that burn two precursors' ligands, the mean absolute error was 5.53 eV (8.9% of the mean size) in rev-vdW-DF2, 4.46 (7.1%) in r²SCAN+rVV10, 5.67 (9.1%) in optB88-vdW and 4.88 (7.8%) in RPBE. So rev-vdW-DF2 missed our pass mark (the same).", "Against 15 barriers of small molecules on Ru, Rh, Ir and NiAl, derived from measurements (three are those of functionals that match molecular beams, one of them RPBE), the mean absolute error was 0.41 eV (46% of the mean size) in rev-vdW-DF2, 0.50 (55%) in r²SCAN+rVV10, 0.35 (39%) in optB88-vdW and 0.16 (18%) in RPBE. On average rev-vdW-DF2 put the 7 from the gas 0.56 eV (77%) too low, the 5 splittings on the surface 0.29 eV (31%) too low and the 3 recombinations 0.28 eV (22%) too high. In rev-vdW-DF2, 29 differences between them of over 0.2 eV (0.87 on average) were 58% off, and 86% had the right sign. So rev-vdW-DF2 missed our pass mark (0.2 eV and 25%, with differences under 50% off and 85% right in sign). RPBE met it. Trends between faces are barely tested. No measured case had a halogen, a precursor or a large ligand, or was on Mo or a silicide.", "Against 9 binding energies of H, O and small molecules on Ru, Rh and Ir, derived from measurements, the mean absolute error was 0.33 eV (29% of the mean size) in rev-vdW-DF2, 0.49 (43%) in r²SCAN+rVV10, 0.33 (29%) in optB88-vdW and 0.29 (25%) in RPBE. In rev-vdW-DF2, all of them were too strong. RPBE's error is mostly that of NH₃ and two alkanes, which it binds too weakly or not at all. In rev-vdW-DF2, 7 differences between them of over 0.2 eV (0.61 on average) were 25% off, and 100% had the right sign. So rev-vdW-DF2 missed our pass mark (0.2 eV and 25%, with differences under 50% off and 85% right in sign). Trends between faces are barely tested. No measured case had a halogen, a precursor or a large ligand, or was on Mo or a compound."], "this_network": {"fragments": 54, "steps": {"with a saddle": 80, "with no saddle on their lowest proposed path": 1, "with an estimated top": 2}, "layers": 14}, "how_steps_are_given": "Each functional's list is the reaction energy and the barrier (electronic, in eV), and log10 of the rate constant per second at 200, 300 and 400 °C. All are for the bare face, and count from reactants that lie apart, so crowding changes them. A rate is the constant times each reactant's coverage, and a landing's is for one site at its dose's pressure. The bonds and the prefactor are rev-vdW-DF2's, and the prefactor goes with the electronic barrier at 300 °C. The lists of fastest steps rank only scissions, chosen transfers and desorption, and not additions or most other reverse steps, which may be faster.", "cycle": {"simulation": "rev-vdW-DF2's at 325 °C", "outcome": "unlimited growth, off the film's composition, with solid C favoured; the co-reactant by itself, from the clean face, goes on depositing its own metal", "its mean cycle's balance for each Ir atom, to two figures, without traces but with side reactions, which an endless supply of gas can make huge": "Ir(CH2CHCH2)(CO)3(g) + 4.1 Al(CH3)3(g) → 0.36 Ir2Al9(s) + 0.28 IrAl3(s) + 7.6 C2H2(g) + 3 CO(g) + 13 H2(g)", "route": "One closed route along that cycle's net flows, for one unit of Ir2Al9. Others run beside it, so its net reaction needn't be the balance.", "net": {"reaction": "2 Ir(CH2CHCH2)(CO)3(g) + 9 Al(CH3)3(g) → Ir2Al9(s) + 33/2 C2H2(g) + 6 CO(g) + 29 H2(g)", "electronic energy, and free energy at 200, 300 and 400 °C with each gas at 1 bar, in eV": {"rev-vdW-DF2": [47.61, 18.8, 14.06, 9.26], "r²SCAN+rVV10": [52.17, 23.37, 18.63, 13.83], "optB88-vdW": [47.6, 18.79, 14.05, 9.25], "RPBE": [46.74, 17.93, 13.19, 8.39]}, "agreement": "The functionals agree on the sign at 300 °C, where they differ by up to 5.44 eV, or 36% of its mean size.", "by_other_methods": {"about": "Enthalpy at 298 K, partly from measurement. The gases and the solid's free atoms are in each method, in Gaussians, with rev-vdW-DF2's vibrations. The atoms condense by their elements' measured enthalpies of sublimation (CRC Handbook, 2000), and a compound forms from its elements in rev-vdW-DF2. It has no spin–orbit coupling, whose lowering of a heavy atom would put deposition further downhill. No rate or simulation uses it. Against the tabulated enthalpies of 12 reductions of gaseous halides and oxides by H₂, the mean absolute error was 0.46 eV (20% of the mean size) in ωB97M-V, 0.55 (23%) in ωB97M(2) and 0.35 (15%) in CCSD(T). So ωB97M-V missed our pass mark (0.5 eV and 15%). On the 26 reactions by which the slabs' methods were checked, the mean absolute error was 0.72 eV (21% of the mean size) in ωB97M-V, 0.85 (25%) in ωB97M(2) and 0.32 (9.4%) in CCSD(T). On the 3 that burn ligands, the mean absolute error was 1.68 eV (2.7% of the mean size) in ωB97M-V, 1.68 (2.7%) in ωB97M(2) and 0.32 (2.1%) in CCSD(T) (on the 1 that gave a value). No scored case had Rh or Ir.", "enthalpy_at_25_°C_eV": {"CCSD(T)": 40.18, "ωB97M-V": 42.97, "ωB97M(2)": 43.48}}}, "doses": [{"dose": "Ir(CH2CHCH2)(CO)3", "sum": "2 Ir(CH2CHCH2)(CO)3(g) + 6 Al* → 2 IrAl3(s) + 2 CHCHCH* + 6 CO(g) + 2 H2(g)", "steps": [{"step": "Ir(CH2CHCH2)(CO)3(g) → Ir(CH2CHCH2)(CO)3*", "times": "2", "rev-vdW-DF2": [-3.61, 0.0, 3.7, 3.6, 3.6], "r²SCAN+rVV10": [-4.06, 0.0, 3.7, 3.6, 3.6], "optB88-vdW": [-3.5, 0.0, 3.7, 3.6, 3.6], "RPBE": [-1.69, 0.0, 3.7, 3.6, 3.6]}, {"step": "Ir(CH2CHCH2)(CO)3* → Ir(CO)3* + CH2CHCH2*", "times": "2", "rev-vdW-DF2": [-0.46, 0.47, 9.1, 10.0, 10.6], "r²SCAN+rVV10": [-0.47, 0.56, 8.2, 9.2, 9.9], "optB88-vdW": [-0.42, 0.36, 10.3, 10.9, 11.4], "RPBE": [-0.65, 0.27, 11.2, 11.7, 12.1], "bonds_at_the_saddle": "Ir–C 3.47 Å", "log10_prefactor": 14.1}, {"step": "Ir(CO)3* → Ir(CO)2* + CO*", "times": "2", "rev-vdW-DF2": [-0.51, 0.12, 11.4, 11.6, 11.8], "r²SCAN+rVV10": [-0.62, 0.09, 11.7, 11.9, 12.0], "optB88-vdW": [-0.56, 0.11, 11.5, 11.7, 11.9], "RPBE": [-0.68, 0.1, 11.6, 11.8, 12.0], "bonds_at_the_saddle": "Ir–C 2.55 Å", "log10_prefactor": 12.7}, {"step": "Ir(CO)2* → Ir(CO)* + CO*", "times": "2", "rev-vdW-DF2": [0.03, 0.57, 6.6, 7.6, 8.3], "r²SCAN+rVV10": [0.0, 0.54, 6.9, 7.8, 8.5], "optB88-vdW": [0.04, 0.63, 5.9, 7.1, 7.8], "RPBE": [0.02, 0.74, 4.8, 6.1, 7.0], "bonds_at_the_saddle": "Ir–C 2.59 Å", "log10_prefactor": 12.6}, {"step": "CH2CHCH2* → CH2CHCH* + H*", "times": "2", "rev-vdW-DF2": [0.25, 0.9, 4.9, 6.3, 7.4], "r²SCAN+rVV10": [0.22, 0.88, 5.1, 6.5, 7.5], "optB88-vdW": [0.27, 0.94, 4.4, 6.0, 7.1], "RPBE": [0.29, 0.93, 4.6, 6.1, 7.2], "bonds_at_the_saddle": "C–H 1.45 Å", "log10_prefactor": 14.3}, {"step": "CH2CHCH* → CHCHCH* + H*", "times": "2", "rev-vdW-DF2": [-0.42, 0.36, 10.5, 11.0, 11.4], "r²SCAN+rVV10": [-0.5, 0.29, 11.3, 11.7, 11.9], "optB88-vdW": [-0.4, 0.44, 9.7, 10.3, 10.8], "RPBE": [-0.44, 0.38, 10.3, 10.9, 11.2], "bonds_at_the_saddle": "C–H 1.51 Å", "log10_prefactor": 14.2}, {"step": "Ir(CO)* → Ir* + CO*", "times": "2", "rev-vdW-DF2": [0.16, 0.66, 5.6, 6.8, 7.7], "r²SCAN+rVV10": [0.14, 0.62, 6.0, 7.2, 8.0], "optB88-vdW": [0.18, 0.73, 4.9, 6.2, 7.2], "RPBE": [0.21, 0.85, 3.6, 5.1, 6.2], "bonds_at_the_saddle": "Ir–C 2.38 Å", "log10_prefactor": 12.6}, {"step": "CO* → CO(g)", "times": "6", "rev-vdW-DF2": [2.19, 2.19, -6.7, -2.8, -0.1], "r²SCAN+rVV10": [2.42, 2.42, -9.0, -4.7, -1.7], "optB88-vdW": [2.11, 2.11, -5.8, -2.0, 0.6], "RPBE": [1.85, 1.85, -3.1, 0.2, 2.5], "log10_prefactor": 16.5}, {"step": "2 H* → H2*, with no saddle by assumption", "times": "2", "note": "Many starts of H2* fell apart as they relaxed on the learned potential PET-MAD, so the simulation lets it split and rejoin with no saddle, beside any path that has one. DFT didn't test that.", "reaction_energy_eV": {"rev-vdW-DF2": 1.2, "r²SCAN+rVV10": 1.43, "optB88-vdW": 1.09, "RPBE": 1.04}}, {"step": "H2* → H2(g)", "times": "2", "rev-vdW-DF2": [0.04, 0.04, 11.7, 11.6, 11.5], "r²SCAN+rVV10": [0.04, 0.04, 11.7, 11.6, 11.5], "optB88-vdW": [0.06, 0.06, 11.5, 11.5, 11.4], "RPBE": [-0.01, 0.0, 12.2, 12.0, 11.9], "log10_prefactor": 11.9}, {"step": "Ir* → Ir(s)", "times": "2", "reaction_energy_eV": {"rev-vdW-DF2": -1.71, "r²SCAN+rVV10": -1.82, "optB88-vdW": -1.55, "RPBE": -1.53}}, {"step": "1/3 Ir(s) + Al* → 1/3 IrAl3(s)", "times": "6", "reaction_energy_eV": {"rev-vdW-DF2": 0.01, "r²SCAN+rVV10": -0.05, "optB88-vdW": 0.0, "RPBE": -0.2}}]}, {"dose": "Al(CH3)3", "sum": "2 IrAl3(s) + 9 Al(CH3)3(g) + 2 CHCHCH* → Ir2Al9(s) + 6 Al* + 33/2 C2H2(g) + 27 H2(g)", "steps": [{"step": "Al(CH3)3(g) → Al(CH3)3*", "times": "9", "rev-vdW-DF2": [-1.81, 0.0, 5.0, 4.9, 4.9], "r²SCAN+rVV10": [-2.07, 0.0, 5.0, 4.9, 4.9], "optB88-vdW": [-1.77, 0.0, 5.0, 4.9, 4.9], "RPBE": [-0.77, 0.0, 5.0, 4.9, 4.9]}, {"step": "Al(CH3)3* → Al(CH3)2* + CH3*", "times": "9", "note": "Its lowest proposed path had no saddle. Any further barrier is the height of a pose on that path over the lowest one.", "rev-vdW-DF2": [-0.26, 0.0, 13.0, 13.1, 13.1], "r²SCAN+rVV10": [-0.34, 0.0, 13.0, 13.1, 13.1], "optB88-vdW": [-0.17, 0.0, 13.0, 13.1, 13.1], "RPBE": [-0.28, 0.0, 13.0, 13.1, 13.1], "log10_prefactor": 13.1}, {"step": "Al(CH3)2* → Al(CH3)* + CH3*", "times": "9", "rev-vdW-DF2": [-0.39, 0.22, 11.0, 11.3, 11.6], "r²SCAN+rVV10": [-0.37, 0.15, 11.7, 11.9, 12.1], "optB88-vdW": [-0.41, 0.28, 10.4, 10.8, 11.1], "RPBE": [-0.46, 0.29, 10.2, 10.7, 11.0], "bonds_at_the_saddle": "Al–C 3.54 Å", "log10_prefactor": 13.2}, {"step": "CHCHCH* → C2H2* + CH*", "times": "2", "rev-vdW-DF2": [0.21, 1.34, -0.8, 1.5, 3.2], "r²SCAN+rVV10": [0.02, 1.31, -0.5, 1.8, 3.4], "optB88-vdW": [0.35, 1.47, -2.3, 0.4, 2.2], "RPBE": [0.33, 1.5, -2.6, 0.1, 2.0], "bonds_at_the_saddle": "C–C 2.13 Å", "log10_prefactor": 13.3}, {"step": "Al(CH3)* → Al* + CH3*", "times": "9", "rev-vdW-DF2": [0.83, 1.61, -4.8, -1.8, 0.3], "r²SCAN+rVV10": [0.93, 1.88, -7.7, -4.2, -1.7], "optB88-vdW": [0.87, 1.64, -5.1, -2.0, 0.1], "RPBE": [1.12, 1.93, -8.1, -4.6, -2.1], "bonds_at_the_saddle": "Al–C 2.67 Å", "log10_prefactor": 12.4}, {"step": "2/3 IrAl3(s) + Al* → 1/3 Ir2Al9(s)", "times": "3", "reaction_energy_eV": {"rev-vdW-DF2": 0.71, "r²SCAN+rVV10": 0.88, "optB88-vdW": 0.7, "RPBE": 0.53}}, {"step": "CH3* → CH2* + H*", "times": "27", "rev-vdW-DF2": [-0.05, 0.48, 8.1, 8.8, 9.3], "r²SCAN+rVV10": [-0.17, 0.39, 9.1, 9.6, 10.0], "optB88-vdW": [0.07, 0.62, 6.6, 7.6, 8.2], "RPBE": [0.08, 0.59, 7.0, 7.8, 8.5], "bonds_at_the_saddle": "C–H 1.55 Å", "log10_prefactor": 13.0}, {"step": "CH2* → CH* + H*", "times": "27", "rev-vdW-DF2": [-0.15, 0.59, 7.9, 8.8, 9.5], "r²SCAN+rVV10": [-0.21, 0.63, 7.5, 8.5, 9.2], "optB88-vdW": [-0.09, 0.59, 7.9, 8.8, 9.5], "RPBE": [-0.16, 0.7, 6.7, 7.9, 8.7], "bonds_at_the_saddle": "C–H 1.48 Å", "log10_prefactor": 14.0}, {"step": "2 CH* → C2H2*", "times": "29/2", "rev-vdW-DF2": [-1.17, 0.81, 3.3, 4.8, 5.9], "r²SCAN+rVV10": [-1.2, 0.86, 2.7, 4.4, 5.5], "optB88-vdW": [-1.25, 0.73, 4.1, 5.5, 6.5], "RPBE": [-1.05, 0.98, 1.5, 3.4, 4.7], "bonds_at_the_saddle": "C–C 2.18 Å", "log10_prefactor": 12.0}, {"step": "C2H2* → C2H2(g)", "times": "33/2", "rev-vdW-DF2": [2.75, 2.75, -11.4, -6.5, -3.0], "r²SCAN+rVV10": [3.1, 3.1, -15.1, -9.5, -5.6], "optB88-vdW": [2.6, 2.6, -9.8, -5.1, -1.8], "RPBE": [2.08, 2.08, -4.2, -0.5, 2.1], "log10_prefactor": 17.7}, {"step": "2 H* → H2*, with no saddle by assumption", "times": "27", "values": "as above"}, {"step": "H2* → H2(g)", "times": "27", "values": "as above"}]}]}, "competing_reactions": {"fastest_steps_of_each_reactant_and_ligand": {"Ir(CH2CHCH2)(CO)3*": [{"step": "Ir(CH2CHCH2)(CO)3* → Ir(CO)3* + CH2CHCH2*", "values": "as above"}, {"step": "Ir(CH2CHCH2)(CO)3* → Ir(CH2CHCH2)(CO)2* + CO*", "rev-vdW-DF2": [-0.88, 0.51, 7.7, 8.6, 9.2], "r²SCAN+rVV10": [-1.01, 0.5, 7.8, 8.7, 9.3], "optB88-vdW": [-0.86, 0.53, 7.5, 8.4, 9.1], "RPBE": [-1.22, 0.48, 8.0, 8.9, 9.4], "bonds_at_the_saddle": "Ir–C 2.60 Å", "log10_prefactor": 13.1}, {"step": "Ir(CH2CHCH2)(CO)3* + H* → Ir(CO)3* + CH3CHCH2*", "note": "Its top isn't a converged saddle, but is held where a learned potential's was.", "rev-vdW-DF2": [-0.2, 0.77, 5.9, 7.2, 8.2], "r²SCAN+rVV10": [-0.17, 0.87, 4.8, 6.3, 7.4], "optB88-vdW": [-0.24, 0.71, 6.6, 7.8, 8.7], "RPBE": [-0.54, 0.64, 7.3, 8.4, 9.2], "log10_prefactor": 14.0}, {"step": "Ir(CH2CHCH2)(CO)3* → Ir(CH2CHCH2)(CO)3(g)", "rev-vdW-DF2": [3.61, 3.61, -17.9, -11.3, -6.7], "r²SCAN+rVV10": [4.06, 4.06, -22.7, -15.3, -10.1], "optB88-vdW": [3.5, 3.5, -16.7, -10.3, -5.9], "RPBE": [1.69, 1.69, 2.6, 5.6, 7.7], "log10_prefactor": 20.4}], "Al(CH3)3*": [{"step": "Al(CH3)3* → Al(CH3)2* + CH3*", "values": "as above"}, {"step": "Al(CH3)3* → Al(CH3)3(g)", "rev-vdW-DF2": [1.81, 1.81, -1.0, 2.1, 4.3], "r²SCAN+rVV10": [2.07, 2.07, -3.7, -0.1, 2.4], "optB88-vdW": [1.77, 1.77, -0.5, 2.5, 4.7], "RPBE": [0.77, 0.77, 10.0, 11.3, 12.1], "log10_prefactor": 18.1}], "CH2CHCH2*": [{"step": "CH2CHCH2* → CH2CHCH* + H*", "values": "as above"}], "CO*": [{"step": "CO* → CO(g)", "values": "as above"}, {"step": "CO* → C* + O*", "rev-vdW-DF2": [1.5, 2.81, -17.1, -12.0, -8.4], "r²SCAN+rVV10": [1.54, 3.0, -19.1, -13.7, -9.8], "optB88-vdW": [1.4, 2.82, -17.2, -12.1, -8.5], "RPBE": [2.09, 3.19, -21.1, -15.4, -11.3], "bonds_at_the_saddle": "C–O 1.79 Å", "log10_prefactor": 12.7}], "CH3*": [{"step": "CH3* → CH2* + H*", "values": "as above"}, {"step": "CH3* → CH3(g)", "rev-vdW-DF2": [2.04, 2.04, -4.9, -1.3, 1.1], "r²SCAN+rVV10": [1.93, 1.93, -3.6, -0.3, 2.0], "optB88-vdW": [1.99, 1.99, -4.3, -0.9, 1.5], "RPBE": [1.58, 1.58, 0.1, 2.8, 4.6], "log10_prefactor": 16.6}]}, "the_precursor_alone": {"about": "One dose and purge of the precursor on the clean face at 400 °C, in rev-vdW-DF2's simulation.", "gases_given_off_less_taken_up_per_nm2": {"CO(g)": 67, "C2H2(g)": 28, "H2(g)": 28, "Ir(CH2CHCH2)(CO)3(g)": -22, "CH3CHCH2(g)": 0.038}, "left_on_each_nm2": {"C2*": 5.6, "Ir*": 0.068}, "one_of_its_routes": "Ir(CH2CHCH2)(CO)3(g) → Ir(s) + 3/2 C2H2(g) + 3 CO(g) + H2(g)", "steps": [{"step": "Ir(CH2CHCH2)(CO)3(g) → Ir(CH2CHCH2)(CO)3*", "values": "as above"}, {"step": "Ir(CH2CHCH2)(CO)3* → Ir(CO)3* + CH2CHCH2*", "values": "as above"}, {"step": "Ir(CO)3* → Ir(CO)2* + CO*", "values": "as above"}, {"step": "Ir(CO)2* → Ir(CO)* + CO*", "values": "as above"}, {"step": "CH2CHCH2* → CH2CHCH* + H*", "values": "as above"}, {"step": "CH2CHCH* → CHCHCH* + H*", "values": "as above"}, {"step": "CHCHCH* → C2H2* + CH*", "values": "as above"}, {"step": "Ir(CO)* → Ir* + CO*", "values": "as above"}, {"step": "CO* → CO(g)", "times": "3", "values": "as above"}, {"step": "2 CH* → C2H2*", "times": "1/2", "values": "as above"}, {"step": "C2H2* → C2H2(g)", "times": "3/2", "values": "as above"}, {"step": "2 H* → H2*, with no saddle by assumption", "values": "as above"}, {"step": "H2* → H2(g)", "values": "as above"}, {"step": "Ir* → Ir(s)", "values": "as above"}]}, "by_thermodynamics": {"about": "Each reactant's most favourable overall reaction by itself or with the film, whatever its rate, among the calculated solids and this network's gases, by rev-vdW-DF2's free energy at 300 °C.", "Ir(CH2CHCH2)(CO)3": {"reaction": "2 IrAl(s) + Ir(CH2CHCH2)(CO)3(g) → Al2O3(s) + 3 Ir(s) + 19/4 C(s) + 5/4 CH4(g)", "electronic energy, and free energy at 200, 300 and 400 °C with each gas at 1 bar, in eV": {"rev-vdW-DF2": [-10.09, -9.28, -9.12, -8.95], "r²SCAN+rVV10": [-10.71, -9.9, -9.74, -9.56], "optB88-vdW": [-10.53, -9.72, -9.56, -9.38], "RPBE": [-6.9, -6.1, -5.93, -5.76]}, "agreement": "The functionals agree on the sign at 300 °C, where they differ by up to 3.81 eV, or 44% of its mean size."}, "Al(CH3)3": {"reaction": "1/2 IrAl(s) + Al(CH3)3(g) → 1/2 IrAl3(s) + 3/4 C(s) + 9/4 CH4(g)", "electronic energy, and free energy at 200, 300 and 400 °C with each gas at 1 bar, in eV": {"rev-vdW-DF2": [-1.64, -1.99, -2.07, -2.14], "r²SCAN+rVV10": [-1.73, -2.08, -2.16, -2.23], "optB88-vdW": [-1.52, -1.87, -1.94, -2.01], "RPBE": [-1.53, -1.87, -1.95, -2.02]}, "agreement": "The functionals agree on the sign at 300 °C, where they differ by up to 0.22 eV, or 11% of its mean size."}}, "decomposition_in_the_gas": {"method": "Single points in Gaussian bases in our DFT code, on PBE0-D3(BJ) structures, for the single steps that a search with the learned potential OrbMol-v2 found likeliest. Saddles have transition-state theory's rates, and bonds that break without one a ceiling, from rejoining at every collision. The rates are for 10 Pa of the vapour in 100 Pa of N2, and are forward ones alone, so less is lost where the products rejoin. Surfaces, chains and routes of several steps aren't counted, and can be far faster. Against 5 measured rates of silanes' and aluminium alkyls' eliminations at high pressure, the rates were off by a mean factor of 18.1 in ωB97M-V, 19.8 in PBE0-D3(BJ) and 86.0 in r²SCAN-D4. As free-energy barriers, in ωB97M-V, 8 differences between them of over 0.2 eV (0.68 on average) were 29% off, and 100% had the right sign. So ωB97M-V missed our pass mark (tenfold, with differences under 50% off and 85% right in sign). No transition metal's rate was checked, nor the slowing at low pressure. These rates aren't in the simulation.", "Ir(CH2CHCH2)(CO)3": {"fastest_at_400_°C": "Ir(CH2CHCH2)(CO)3 → Ir(CH2CHCH2)(CO)2 + CO", "log10 of a ceiling on the calculated channels' forward rate per second at 200, 300 and 400 °C": {"ωB97M-V": [6.3, 6.6, 6.7], "PBE0-D3(BJ)": [5.6, 6.2, 6.6], "r²SCAN-D4": [5.3, 6.1, 6.5], "ωB97M(2)": [5.9, 6.4, 6.7], "CCSD(T)": [6.3, 6.7, 6.7]}}, "Al(CH3)3": {"fastest_at_400_°C": "Al(CH3)3 → Al(CH3)2 + CH3", "log10 of a ceiling on the calculated channels' forward rate per second at 200, 300 and 400 °C": {"ωB97M-V": [-21.6, -14.8, -9.9], "PBE0-D3(BJ)": [-18.9, -12.6, -8.1], "r²SCAN-D4": [-17.6, -11.4, -7.1], "ωB97M(2)": [-21.1, -14.3, -9.6], "CCSD(T)": [-20.3, -13.7, -9.0]}}}}, "simulated_growth": {"about": "Simulated every 25 °C. Growth is the metal's atoms a nm² in the last cycle, and counts from 0.15. It's unlimited, as in chemical vapour deposition, if it's over 30 or if a dose of the precursor by itself still deposits over a quarter as much after 200 to 1,900 s of it, on the shared steps, which lack any traps or routes that this cycle's add. That deposit may then still be changing, by tenfold or more. What one reactant deposits otherwise is named at about that share, and etching is a net loss of the metal. Such rates assume an endless supply of gas. Self-limited growth needn't be saturated, since the cycle may clear the residues that stop a reactant by itself. A window is where growth is self-limited, the metal's share of the deposit is within 9 at.% of the film's, the precursor doesn't go on depositing with its residues, and no foreign solid is named. One is named only if it's favoured at the end of every dose (in unlimited growth, of the precursor's), among the elements and the incomplete set of compounds, nearly all binary, that were calculated. The face also has to hold over one atom a nm² of each of its foreign elements, even if only in whole ligands, so a solid may be favoured within a window too. Of several, the one that gains most for each of its atoms is named, though another may be more stable. Where the cycles swing, and no solid passes that test in all of them, one that passes it in over half of them is named. All four functionals put every checked deposition from a halide, a carbonyl or RuO4 too far uphill, by about half of its enthalpy's mean size, so a lack of growth, or etching, may be false even where they agree.", "doubt": "Any metal from the precursor by itself grows at this compound face's rates, though it would soon cover the face, so such growth may be false. The precursor's carbon has no sink in the model's main runs, so any that stays shuts the face, and limits the growth by assumption. A lack of deposition by the precursor alone, or a window's upper end, is therefore no sign that it's stable. In the other limit, if its carbon can also become graphite with no barrier, which may be too easy, the precursor alone first goes on depositing at 275 °C in rev-vdW-DF2. Only bare C atoms and chains become graphite, so any other fragments can jam the face, and delay that by over 100 K.", "rev-vdW-DF2": {"outcomes": {"50 °C": "no growth of IrAl, with solid C favoured", "75 °C": "no growth of IrAl", "100 to 250 °C": "no growth of IrAl, with solid C favoured", "275 to 300 °C": "no growth of IrAl, with solid C favoured; the co-reactant by itself, from the clean face, goes on depositing its own metal", "325 to 350 °C": "unlimited growth, off the film's composition, with solid C favoured; the co-reactant by itself, from the clean face, goes on depositing its own metal", "375 to 425 °C": "the cycles deposit an excess of the co-reactant's metal, off the film's composition, with solid C favoured; the co-reactant by itself, from the clean face, goes on depositing its own metal", "450 to 475 °C": "no growth of IrAl, with solid C favoured; the co-reactant by itself, from the clean face, goes on depositing its own metal", "500 to 550 °C": "no growth of IrAl, with solid C favoured", "575 to 600 °C": "no growth of IrAl, with solid C favoured; the co-reactant by itself, from the clean face, goes on depositing its own metal", "625 to 650 °C": "the cycles deposit an excess of the co-reactant's metal, with solid C favoured; the co-reactant by itself, from the clean face, goes on depositing its own metal"}, "°C": [100, 150, 200, 250, 300, 350, 400], "Ir in a cycle": [0.026, 0, 0, 0.06, 0.087, 0.22, 0.22], "Al in a cycle": [0, 0, 0, 0.06, 0.67, 6.5, 100], "Ir from the precursor alone, with no sink for its carbon": [0.013, 0, 0, 0.018, 0.082, 0.068, 0.028], "Ir from the precursor alone, if its residues can form solids, and its carbon graphite, with no barrier": [0.013, 0, 0, 0.018, 4.1, 5.8, 23], "atoms from Al(CH3)3 alone, in one dose after a long exposure of the clean face": [0, 0, 0, 0.075, 1.4, 14, 100], "still_changing_in_the_last_cycle": "275 °C", "earlier_cycles_that_did_grow_where_the_last_doesn't,_if_ten_or_more": {"125 °C": 14}, "where_the_layer_swings_from_cycle_to_cycle_so_that_the_last_ones'_mean_is_given": "325 °C", "C left in broken ligands by its first dose": [1.1, 7.8, 12, 12, 12, 12, 11], "at_300_°C_where_the_cycles_give_no_growth": {"left_on_each_nm2": {"Al*": 16, "Al(CH3)*": 6.4, "C2*": 5.4, "CHCHCH*": 0.32}, "most_limiting_step": "Ir(CH2CHCH2)(CO)3* → Ir(CH2CHCH2)(CO)2* + CO*, in the dose and purge of Ir(CH2CHCH2)(CO)3. Its barrier on the bare face is 0.51 eV. Made ten times faster both ways, it raises the growth a few cycles later from 0.087 to 0.28, the most of 22 tried that pile up no residue. Over the last 20 of 200 more cycles the mean growth is 0.41 with that haste, and 0.087 without."}}, "r²SCAN+rVV10": {"outcomes": {"50 to 100 °C": "no growth of IrAl, with solid C favoured", "125 °C": "no growth of IrAl", "150 to 350 °C": "no growth of IrAl, with solid C favoured", "375 °C": "no growth of IrAl, with solid C favoured; the co-reactant by itself, from the clean face, goes on depositing its own metal", "400 °C": "the cycles deposit an excess of the co-reactant's metal, with solid C favoured; the co-reactant by itself, from the clean face, goes on depositing its own metal", "425 to 525 °C": "unlimited growth, off the film's composition, with solid C favoured; the co-reactant by itself, from the clean face, goes on depositing its own metal", "550 to 625 °C": "unlimited growth, off the film's composition, with solid C favoured", "650 °C": "unlimited growth, off the film's composition, with solid C favoured; the co-reactant by itself, from the clean face, goes on depositing its own metal"}, "°C": [100, 150, 200, 250, 300, 350, 400], "Ir in a cycle": [0, 0, 0, 0.035, 0.13, 0.098, 0.12], "Al in a cycle": [0, 0, 0, 0, 0.0099, 0.19, 1.8], "Ir from the precursor alone, with no sink for its carbon": [0, 0.012, 0, 0.0068, 0.14, 0.1, 0.13], "Ir from the precursor alone, if its residues can form solids, and its carbon graphite, with no barrier": [0, 0.012, 0, 0.0068, 4.2, 5.1, 15], "atoms from Al(CH3)3 alone, in one dose after a long exposure of the clean face": [0, 0, 0, 0, 0, 0.14, 1.7], "still_changing_in_the_last_cycle": "350 °C", "earlier_cycles_that_did_grow_where_the_last_doesn't,_if_ten_or_more": {"150 °C": 12, "275 °C": 31}, "C left in broken ligands by its first dose": [3.4, 4.3, 12, 12, 12, 12, 12], "at_375_°C_where_the_cycles_give_no_growth": {"left_on_each_nm2": {"Al*": 16, "Al(CH3)*": 6.9, "C2*": 5.9}, "most_limiting_step": "Ir(CH2CHCH2)(CO)3* → Ir(CH2CHCH2)(CO)2* + CO*, in the dose and purge of Ir(CH2CHCH2)(CO)3. Its barrier on the bare face is 0.50 eV. Made ten times faster both ways, it raises the growth a few cycles later from 0.091 to 0.55, the most of 24 tried that pile up no residue. Over the last 20 of 200 more cycles the mean growth is 0.55 with that haste, and 0.091 without."}}, "optB88-vdW": {"outcomes": {"50 to 75 °C": "no growth of IrAl", "100 to 275 °C": "no growth of IrAl, with solid C favoured", "300 to 325 °C": "unlimited growth, with solid C favoured", "350 to 550 °C": "no growth of IrAl, with solid C favoured", "575 to 625 °C": "no growth of IrAl, with solid C favoured; the co-reactant by itself, from the clean face, goes on depositing its own metal", "650 °C": "the cycles deposit an excess of the co-reactant's metal, with solid C favoured; the co-reactant by itself, from the clean face, goes on depositing its own metal"}, "°C": [100, 150, 200, 250, 300, 350, 400], "Ir in a cycle": [0.021, 0, 0, 0.011, 0.21, 0, 0], "Al in a cycle": [0, 0, 0, 0.011, 0.22, 0, 0], "Ir from the precursor alone, with no sink for its carbon": [0.013, 0, 0, 0, 0.08, 0.12, 0], "Ir from the precursor alone, if its residues can form solids, and its carbon graphite, with no barrier": [0.013, 0, 0, 0, 0.083, 4.3, 8.1], "still_changing_in_the_last_cycle": "100, 325 and 475 °C", "earlier_cycles_that_did_grow_where_the_last_doesn't,_if_ten_or_more": {"125 °C": 13, "350 °C": 47, "375 °C": 12}, "C left in broken ligands by its first dose": [0.3, 6.4, 12, 12, 12, 10, 8.0], "at_275_°C_where_the_cycles_give_no_growth": {"left_on_each_nm2": {"Al(CH3)*": 6.4, "CHCHCH*": 4.0, "Al*": 4.0, "C2*": 0.12}, "most_limiting_step": "CHCHCH* → C2H2* + CH*, in the dose and purge of Al(CH3)3. Its barrier on the bare face is 1.47 eV. Made ten times faster both ways, it raises the growth a few cycles later from 0.054 to 0.24, the most of 21 tried that pile up no residue. Over the last 20 of 200 more cycles the mean growth is 0.37 with that haste, and 0.053 without."}}, "RPBE": {"outcomes": {"50 to 275 °C": "no growth of IrAl, with solid C favoured", "300 °C": "self-limited growth, off the film's composition, with solid C favoured", "325 to 350 °C": "unlimited growth, off the film's composition, with solid C favoured", "375 to 500 °C": "no growth of IrAl, with solid C favoured", "525 to 575 °C": "no growth of IrAl, with solid C favoured; the co-reactant by itself, from the clean face, goes on depositing its own metal", "600 to 650 °C": "the cycles deposit an excess of the co-reactant's metal, with solid C favoured; the co-reactant by itself, from the clean face, goes on depositing its own metal"}, "°C": [100, 150, 200, 250, 300, 350, 400], "Ir in a cycle": [0, 0.0069, 0, 0, 0.25, 0.8, 0], "Al in a cycle": [0, 0, 0, 0, 0, 0.075, 0.0075], "Ir from the precursor alone, with no sink for its carbon": [0.014, 0, 0.019, 0, 0.06, 0.89, 0], "Ir from the precursor alone, if its residues can form solids, and its carbon graphite, with no barrier": [0.014, 0, 0.019, 0, 0.06, 1.9, 7.1], "still_changing_in_the_last_cycle": "175, 325 to 400 and 450 °C", "earlier_cycles_that_did_grow_where_the_last_doesn't,_if_ten_or_more": {"375 °C": 59, "400 °C": 20}, "C left in broken ligands by its first dose": [4.3, 9.5, 12, 12, 12, 7.0, 2.0], "at_275_°C_where_the_cycles_give_no_growth": {"left_on_each_nm2": {"Al(CH3)*": 5.9, "CHCHCH*": 3.9, "Ir*": 0.073}, "most_limiting_step": "CHCHCH* → C2H2* + CH*, in the dose and purge of Al(CH3)3. Its barrier on the bare face is 1.50 eV. Made ten times faster both ways, it raises the growth a few cycles later from 0.037 to 0.61, the most of 14 tried that pile up no residue. Over the last 20 of 200 more cycles the mean growth is 0.54 with that haste, and 0.037 without."}}, "rev-vdW-DF2, if every adsorbate crowds every other": {"50 to 250 °C": "no growth of IrAl, with solid C favoured", "275 to 300 °C": "unlimited growth, with solid C favoured", "325 °C": "self-limited growth, off the film's composition, with solid C favoured", "350 °C": "unlimited growth, off the film's composition, with solid C favoured", "375 to 425 °C": "no growth of IrAl, with solid C favoured", "450 °C": "no growth of IrAl, with solid C favoured; the co-reactant by itself, from the clean face, goes on depositing its own metal", "475 to 650 °C": "no growth of IrAl, with solid C favoured"}}, "one_simulated_cycle": {"about": "The mean of the last 46 of the 100 cycles, which swing, of rev-vdW-DF2's simulation at 325 °C, on each nm². Only the largest amounts are given.", "doses": [{"dose": "Ir(CH2CHCH2)(CO)3", "gases_given_off_less_taken_up": {"CO(g)": 0.51, "Ir(CH2CHCH2)(CO)3(g)": -0.17, "H2(g)": 0.12, "C2H2(g)": 0.093}, "left_after_its_purge": {"Al*": 12, "Al(CH3)*": 5.9, "C2*": 5.8, "CHCHCH*": 0.13}, "change_in_solids": {"IrAl3(s)": 0.39, "Ir2Al9(s)": -0.11}}, {"dose": "Al(CH3)3", "gases_given_off_less_taken_up": {"H2(g)": 2.1, "C2H2(g)": 1.2, "Al(CH3)3(g)": -0.69}, "left_after_its_purge": {"Al*": 12, "Al(CH3)*": 5.9, "C2*": 5.8, "CHCHCH*": 0.068}, "change_in_solids": {"IrAl3(s)": -0.34, "Ir2Al9(s)": 0.17}}]}, "simulated_window_up_to_400_°C": {"rev-vdW-DF2": "none", "r²SCAN+rVV10": "none", "optB88-vdW": "none", "RPBE": "none", "agreement": "No functional has one.", "rev-vdW-DF2, if every adsorbate crowds every other": "none", "self-limited growth, without the window's other conditions": {"rev-vdW-DF2": "none", "r²SCAN+rVV10": "none", "optB88-vdW": "none", "RPBE": "300 °C"}}}